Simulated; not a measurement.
{"what": "Modifying a surface, as before an etch: added Br, on bare GaAs(110)", "coverage": "6 Br atoms in the cell, which is 4.4 per nm², or 1 for each (1×1) cell of the unreconstructed face", "series": "The coverage changes, through 2, 4, 6, 8, 12, 16, 18 and 24 in the cell.", "method": "Plane-wave PAW DFT in our DFT code, with a smooth cutoff centred on 570 eV, a Γ-centred 3×3 mesh, a dipole correction, and Gaussian smearing of 0.02 eV, extrapolated to zero. Slabs and gases were relaxed in r²SCAN+rVV10. RPBE, rev-vdW-DF2 and HSE06 are single points on the r²SCAN+rVV10 structures and lattice, and of those only rev-vdW-DF2 has dispersion. The cell keeps the untreated lattice, so a modified layer can be strained. Energies have no zero-point, thermal or spin–orbit terms, and none is a barrier. Each slab's energy had a search for lower electronic states, spin-polarised ones included (a lighter one in HSE06). Each gas is the lowest of a few shapes, in each functional's own lowest spin, which needn't be the measured ground state.", "starting_surface": "Ga₃₀As₃₀, over 135.3 Å². The slab was cut from the bulk crystal, with 5 atomic layers and a bare, relaxed back. The lowest 2 are held.", "search": "Basin hopping with short anneals, on the learned potentials PET-MAD-XS and PET-MAD-S (1.6), which have no spin, tried 7,830 structures, with the added atoms on the surface, in its bonds and beneath it. From the lowest, 200 more were tried on another learned potential. The lowest structures on like materials, at a neighbouring coverage (after a further search) and with other added elements were also tried here, first on a learned potential. The structure shown was missed by this coverage's own search, and made from the lowest with another element in the added one's place. The surface's own atoms could move, but none was added or lost. A structure didn't count if a molecule had come off, if two like added atoms had bonded, if one lay among the held atoms, or if it stood over 6 Å above the starting top. DFT calculated 19 of them and relaxed 3, with PET-MAD-S choosing the optimiser's steps. The lowest in this cell needn't be the real surface's form, nor one that it can reach.", "known_errors": "This kind's check against measurements passed for structures, and missed for energies and levels. In r²SCAN+rVV10, 25 bond lengths of adatoms on metals, Si and Ge were off by a mean 1.3% (0.03 Å), and the commonest site was right in all 30 layers, though for I on Ni(100) the lowest structure was a rebuilt one, and not the measured overlayer. It overbound H, O, Cl and I on metals by a mean 12% of the bond to the free atom (0.41 eV in 14 cases, against a mark of 8%), and by 28% in the four with a halogen. On those 14, rev-vdW-DF2 erred by 12% and RPBE by 5%. They take the lowest calculated coverage, which can be below the measured one. In r²SCAN+rVV10, eight changes of a work function, ionisation energy or electron affinity were off by a mean 38% (0.51 eV, against a mark of 25%), and 11 of 12 measured signs were right. The largest error was 87% (2.6 eV), for O on diamond, where the search found a rebuilt layer that the real surface needn't have. No binding energy was checked on a semiconductor. Against nine measured enthalpies of reactions among main-group gases, the bare electronic energies were off by a mean 2% (0.16 eV) in r²SCAN+rVV10, 8% in RPBE, 5% in rev-vdW-DF2 and 2% in HSE06. Against four of tungsten's fluorides, which also lack spin–orbit coupling, r²SCAN+rVV10 overbound by a mean 7% (0.9 eV). Removal energies haven't been checked against measurements, and aren't etch rates. They can jump by several eV between coverages, with how well the hole heals. Of about 1,600 whose remaining atoms another calculation also reached, a fifth were over 10% lower with the rest in its lowest known form. RPBE's removal energies can be far below the others'. In one test each on Si, TiN and HfO₂, relaxing the slabs in RPBE at its own volume raised them by 1, 5 and 19% (up to 0.65 eV), which closed under a fifth of that difference. A second search, twice as hard and from another seed, ended over 0.05 eV a cell above or below the first in 3 of 78 plain overlayers, and in 33 of 76 rebuilt layers. Those 33 differed by a median 3% of the mean reaction energy (0.04 eV), and four by over 10%. On the same structures and one k-point, VASP differed from our DFT code by a mean 0.7% in both 173 reaction energies (0.01 eV) and 100 removal energies (0.03 eV). Lower structures can still have been missed. A rebuilt layer's shift of levels depends on the structure that its search ended in, which all the methods share. In 76 such layers a second search moved it by a mean 22% (0.24 eV) in r²SCAN+rVV10, and by up to 2 eV, with a change of sign. It moved 78 plain overlayers' shifts by a mean 4%, and seven of those by 0.05 to 0.5 eV.", "lowest_structure_in_r²SCAN+rVV10": "Back bonds broken in the cell: 5. Added atoms that lie beneath a neighbour: 0. Atoms other than H, N, O, S and halogens that lie over 1.2 Å from the starting places that they best match: 2 As (up to 3.7 Å) and 1 Ga (up to 3.7 Å; 1 lifted by over 1.5 Å, and at most 1.9). New bonds among the surface's own atoms: 3 As–As and 1 As–Ga.", "reaction_energies_eV (negative is downhill)": [{"reaction": "1/2 Br₂(g) → Br(surface)", "mean_from_the_starting_surface": {"r²SCAN+rVV10": -1.72, "RPBE": -1.2, "rev-vdW-DF2": -1.55, "HSE06": -1.46}, "methods_on_its_sign": "they agree", "mean_from_4_to_6_in_the_cell": {"r²SCAN+rVV10": -1.66, "RPBE": -1.13, "rev-vdW-DF2": -1.5, "HSE06": -1.39}}, {"reaction": "Br(g) → Br(surface)", "mean_from_the_starting_surface": {"r²SCAN+rVV10": -2.89, "RPBE": -2.31, "rev-vdW-DF2": -2.79, "HSE06": -2.6}, "methods_on_its_sign": "they agree"}, {"reaction": "HBr(g) → Br(surface) + 1/2 H₂(g)", "mean_from_the_starting_surface": {"r²SCAN+rVV10": -1.19, "RPBE": -0.72, "rev-vdW-DF2": -1.11, "HSE06": -0.91}, "methods_on_its_sign": "they agree"}], "taking_off_an_atom": {"about": "The energy to take one atom of the surface into the gas, alone or with ligands from within 5 Å. PET-MAD-S ranked up to 12 unlike atoms that have enough within that reach, mostly with only their own and the nearest others, and DFT relaxed what the easiest of those left behind. That had no further search, so each value is an upper bound on its reaction's energy in this cell. A lone atom was taken from a modified site. Bonds and moves are net changes, since a like atom can drop into the hole. Only these products were tried.", "from_this_surface": [{"leaves_as": "GaBr(g)", "its_unpaired_electrons_in_r²SCAN+rVV10": 0, "energy_eV": {"r²SCAN+rVV10": 2.76, "RPBE": 1.47, "rev-vdW-DF2": 2.09, "HSE06": 2.29}, "methods_on_the_sign": "they agree", "bonds_cut": {"As–Ga": 2, "Ga–Br": 1}, "net_bonds_gained_by_the_rest": {"As–As": 1, "As–Ga": -1}, "its_ligands": "It had 1 of its 1 ligand already.", "atoms_tried": 9, "largest_move_of_the_rest_Å": 1.05}, {"leaves_as": "GaBr₃(g)", "its_unpaired_electrons_in_r²SCAN+rVV10": 0, "energy_eV": {"r²SCAN+rVV10": 3.78, "RPBE": 1.78, "rev-vdW-DF2": 3.12, "HSE06": 2.92}, "methods_on_the_sign": "they agree", "bonds_cut": {"As–Ga": 3, "Ga–Br": 3}, "its_ligands": "It had 1 of its 3 ligands, and took 2 from other atoms.", "atoms_tried": 8, "largest_move_of_the_rest_Å": 0.68, "with_the_rest_in_its_lowest_known_form": {"about": "Another calculation reached a lower structure of the remaining atoms, by taking GaBr off the surface with added Br (4 in the cell). Getting there from this one may take several hops, which weren't calculated.", "energy_eV": {"r²SCAN+rVV10": 2.93, "RPBE": 1.36, "rev-vdW-DF2": 2.57, "HSE06": 2.27}}}, {"leaves_as": "AsBr₃(g)", "its_unpaired_electrons_in_r²SCAN+rVV10": 0, "energy_eV": {"r²SCAN+rVV10": 5.68, "RPBE": 3.13, "rev-vdW-DF2": 4.6, "HSE06": 4.68}, "methods_on_the_sign": "they agree", "bonds_cut": {"As–As": 2, "As–Ga": 1, "Ga–Br": 5}, "net_bonds_gained_by_the_rest": {"As–Ga": 1}, "its_ligands": "It had none of its 3 ligands, and took 3 from other atoms.", "atoms_tried": 4, "largest_move_of_the_rest_Å": 1.92}], "from_the_starting_surface": [{"leaves_as": "Ga(g)", "its_unpaired_electrons_in_r²SCAN+rVV10": 1, "energy_eV": {"r²SCAN+rVV10": 5.01, "RPBE": 3.89, "rev-vdW-DF2": 4.36, "HSE06": 4.7}, "methods_on_the_sign": "they agree", "bonds_cut": {"As–Ga": 3}, "net_bonds_gained_by_the_rest": {"As–As": 1}, "atoms_tried": 2, "largest_move_of_the_rest_Å": 1.27}]}, "the_modified_layer": {"about": "All in r²SCAN+rVV10, as means over each group. For the surface's own atoms, two numbers are the values before and after the modification. Bonds are judged by distance. A back bond joins two of the starting surface's atoms, other than H and terminal groups, and counts as broken once it's 25% longer or another atom has gone into it. ICOHP (more negative for a stronger covalent bond, and not a bond energy) and the bond order ICOBI come from our DFT code's own, still provisional projection, and compare only between bonds of the same elements. Bader's charges are left out where their basins are in doubt. Löwdin's depend on the projection, and show only trends.", "added_atoms": [{"atoms": "3 Br, bonded to 2 Ga", "height_over_those_Å": 1.1, "Bader_charge_e": -0.52, "Löwdin_charge_e": -0.04, "Br–Ga": {"length_Å": 2.523, "range_Å": [2.44, 2.64], "ICOHP_eV": -4.01, "ICOBI": 0.6}}, {"atoms": "3 Br, bonded to 1 Ga", "height_over_those_Å": 1.95, "Bader_charge_e": -0.52, "Löwdin_charge_e": -0.2, "Br–Ga": {"length_Å": 2.308, "ICOHP_eV": -6.31, "ICOBI": 0.95}}], "lowest_and_highest_added_atom_over_the_starting_top_Å": [-0.3, 3.37], "mean_distance_to_the_nearest_like_added_atom_Å": {"Br": 3.77}, "the_surface's_atoms": [{"atoms": "5 Ga, bonded to 1 Br of the added atoms", "rise_Å": 0.21, "Bader_charge_e": [0.7, 0.88], "change_of_Löwdin_charge_e": 0.01, "back_bonds_an_atom": {"before": 3.4, "kept": 3.0, "broken": 0.4}, "kept_back_bonds": {"to": "As", "length_Å": [2.434, 2.471], "ICOHP_eV": [-5.23, -4.86], "ICOBI": [0.877, 0.803]}}, {"atoms": "1 Ga, bonded to 2 Br of the added atoms", "rise_Å": 0.32, "Bader_charge_e": [0.68, 0.92], "change_of_Löwdin_charge_e": 0.0, "back_bonds_an_atom": {"before": 3.0, "kept": 2.0, "broken": 1.0}, "kept_back_bonds": {"to": "As", "length_Å": [2.415, 2.414], "ICOHP_eV": [-5.4, -5.35], "ICOBI": [0.914, 0.897]}}, {"atoms": "1 lifted Ga, bonded to 2 Br of the added atoms", "rise_Å": 1.9, "Bader_charge_e": [0.68, 0.99], "change_of_Löwdin_charge_e": 0.02, "back_bonds_an_atom": {"before": 3.0, "kept": 1.0, "broken": 2.0, "new": {"As": 1.0}}, "kept_back_bonds": {"to": "As", "length_Å": [2.417, 2.466], "ICOHP_eV": [-5.55, -4.99], "ICOBI": [0.987, 0.839]}}], "broken_back_bonds_in_the_cell": 5}, "levels_eV": {"about": "The edges are the highest filled and lowest empty levels on the mesh, from the vacuum over the top face. The whole slab's are often states of its untreated back, so the upper half's take only levels with a third or more of their weight above about the starting slab's middle, and can jump by 1 eV or more as a level crosses that share. They are a thin slab's, which may be surface states, and aren't the bulk's ionisation energy or electron affinity.", "edges": {"r²SCAN+rVV10": {"before": {"whole_slab": [-5.17, -4.08], "upper_half": [-5.17, -4.08]}, "after": {"whole_slab": [-6.14, -4.87], "upper_half": [-6.14, -4.73]}}, "HSE06": {"before": {"whole_slab": [-5.33, -3.91], "upper_half": [-5.33, -3.91]}, "after": {"whole_slab": [-6.36, -4.74], "upper_half": [-6.36, -4.54]}}}, "rise_of_the_vacuum_level_over_the_held_atoms'_potential": {"r²SCAN+rVV10": 0.93, "RPBE": 0.93, "rev-vdW-DF2": 0.9, "HSE06": 0.99}}, "other_structures": {"others_that_r²SCAN+rVV10_relaxed_to_within_0.01_to_0.2_eV_a_cell": 1, "some_with_other_sites_or_bonds (which needn't be the next lowest)": [{"r²SCAN+rVV10_energy_above_this_one_eV_a_cell": 0.2, "added_atoms": "6 Br bonded to 1 Ga. Broken bonds of the surface's own: 3. New ones: 3."}, {"r²SCAN+rVV10_energy_above_this_one_eV_a_cell": 1.38, "added_atoms": "3 Br bonded to 1 As; 3 Br bonded to 1 Ga. Broken bonds of the surface's own: 0."}]}, "structure": {"about": "Relaxed in r²SCAN+rVV10, in Cartesian Å, and without its 36 deepest atoms.", "cell": [[11.98, 0.0, 0.0], [0.0, 11.295, 0.0], [0.0, 0.0, 28.0]], "added": ["Br 11.20 8.24 13.83", "Br 7.81 4.35 12.15", "Br 0.28 4.43 12.15", "Br 8.45 10.11 12.13", "Br 2.22 1.72 10.20", "Br 9.75 1.53 10.16"], "others": ["Ga 10.64 8.84 11.69", "As 2.26 9.38 11.54", "As 0.21 10.46 10.69", "As 5.74 1.31 10.60", "As 6.05 7.39 10.50", "Ga 0.05 5.78 10.30", "Ga 7.84 5.75 10.30", "As 9.96 7.04 10.22", "Ga 3.87 10.96 10.18", "As 2.08 7.29 10.18", "Ga 7.70 0.00 10.11", "Ga 4.18 6.12 9.86", "Ga 5.95 2.62 8.46", "As 7.86 4.24 8.32", "As 11.98 4.29 8.31", "As 0.02 9.78 8.29", "As 4.07 4.27 8.28", "Ga 6.00 8.41 8.26", "Ga 10.00 8.38 8.20", "As 8.01 9.84 8.20", "Ga 9.91 2.96 8.15", "Ga 2.02 2.97 8.11", "As 4.00 9.82 8.05", "Ga 2.03 8.42 8.02"]}, "run_times": ["r²SCAN+rVV10 relaxation of the starting surface in our DFT code, with other functionals' single points (60 atoms): 781 s on 16 vCPUs (AMD EPYC).", "r²SCAN+rVV10 relaxations of a gas in our DFT code, with other functionals' single points, 8 runs (1 to 4 atoms): 29 to 657 s each on 8 vCPUs (AMD EPYC, Intel Xeon).", "relaxations with the treatment undone, on the learned potential PET-MAD-S (1.6): 41 s on 16 vCPUs (AMD EPYC 9755).", "r²SCAN+rVV10 relaxations of the surfaces that products leave behind, in our DFT code, with other functionals' single points, 2 runs (59 to 62 atoms): 2,454 to 9,728 s each on 16 vCPUs (AMD EPYC, AMD EPYC 9755).", "HSE06 single points in our DFT code, from r²SCAN+rVV10's states (60 atoms): 89 s on one H200.", "basin hopping on the learned potentials PET-MAD-XS and PET-MAD-S (1.6), 3 runs (66 atoms): 465 to 1,404 s each on 16 vCPUs (AMD EPYC, Intel Xeon).", "random changes to structures, with no calculation: 4 s on 4 vCPUs (AMD EPYC).", "relaxations with a learned potential, and not DFT, 6 runs (66 atoms): 1 to 20 s each on one shared H100.", "r²SCAN+rVV10 relaxations of a coverage's candidates in our DFT code, with other functionals' single points, 2 runs (66 atoms): 1,448 to 2,336 s each on 16 vCPUs (AMD EPYC, AMD EPYC 9755).", "HSE06 single points in our DFT code, from r²SCAN+rVV10's states (66 atoms): 154 s on one H100."]}